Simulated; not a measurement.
{"formula": "RbMgAsO4·6H2O", "space_group": "Pmn2_1", "property": "band gap", "method": {"name": "HSE06, without phonons or spin–orbit coupling, but for the values that name the coupling", "program": "dft"}, "notes": ["HSE06's band edges were sought on its k-mesh, at points where the ground state's bands lie at or near their edges, and where its own levels pointed to a narrower gap. So a place that symmetry doesn't fix is usually taken from those bands, and is only rough.", "Coordinates of k are in the reciprocal axes of the conventional cell."], "values": {"band_gap_eV": 6.32, "gap_type": "indirect", "valence_top_at": "near k = (0.38, 0.5, 0.06)", "conduction_bottom_at": "Γ", "least_direct_gap_eV": 6.38, "least_direct_gap_at": "Γ", "band_gap_with_spin_orbit_eV": 6.32}, "structure": {"cell": {"a": 6.858, "b": 6.162, "c": 11.398}, "sites": [["Rb", "2a", 0, 0.1627, 0.01], ["Mg", "2a", 0, 0.1069, 0.3526], ["H", "2a", 0, 0.6564, 0.3855], ["H", "2a", 0, 0.7729, 0.5117], ["H", "4b", 0.1153, 0.4863, 0.235], ["H", "4b", 0.1776, 0.6998, 0.9221], ["H", "4b", 0.1773, 0.9076, 0.7052], ["H", "4b", 0.204, 0.2805, 0.5396], ["H", "4b", 0.2409, 0.8541, 0.2194], ["As", "2a", 0, 0.5219, 0.7174], ["O", "2a", 0, 0.4213, 0.2757], ["O", "2a", 0, 0.5493, 0.8642], ["O", "2a", 0, 0.7701, 0.6523], ["O", "2a", 0, 0.7968, 0.4249], ["O", "4b", 0.2037, 0.3916, 0.6723], ["O", "4b", 0.2092, 0.0081, 0.2355], ["O", "4b", 0.2233, 0.2087, 0.4626]], "relaxed_in": "r²SCAN+rVV10", "starting_structure": "a calculated one from the Materials Project"}, "ground_state": {"method": "r²SCAN+rVV10", "program": "dft", "energy_above_hull_meV_per_atom": 0, "band_gap_eV": 5.01, "magnetic_order": "none"}, "notes_on_the_results": {"notes": ["Spin–orbit coupling doesn't change the gap in r²SCAN on this structure, and so is taken not to change HSE06's."], "on_the_method": {"known_error": "In our tests on 19 crystals other than halides to which it gave over 6 eV, HSE06 missed the measured gap, mostly an edge of absorption, by 0.65 eV on average, and was usually too narrow."}}, "run_times": {"this_property": ["HSE06 single point with band energies (50 atoms, 18 k-points, bands at 7 k-points): 90 s on 16 vCPUs (AMD EPYC).", "r²SCAN single point (50 atoms, 24 k-points): 28 s on 4 vCPUs (AMD EPYC).", "r²SCAN single point (50 atoms, 90 k-points): 22 s on 16 vCPUs (AMD EPYC).", "r²SCAN single point with band energies, 3 runs (50 atoms, 24 k-points): from 11 s (bands at 7 k-points) to 24 s (bands at 58 k-points) on 16 vCPUs (AMD EPYC), summing to 50 s.", "r²SCAN+SOC single point with band energies (50 atoms, 24 k-points, with a search for the band edges over many further k-points): 2.5 min on 16 vCPUs (AMD EPYC).", "Together these used 86 vCPU-minutes.", "Of these, the runs added for a study of the band edges with spin–orbit coupling (methods run: r²SCAN, r²SCAN+SOC) used 62 vCPU-minutes.", "A calculation may also rest on runs that weren't added for it."]}}